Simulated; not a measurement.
{"formula": "BaGaIrO6", "space_group": "P312", "property": "relaxed structure and formation energy", "method": {"name": "r²SCAN", "program": "Our DFT code, and our DFT code for spin–orbit coupling, in r²SCAN's locally collinear form", "known_error": "On oxides and halides in our tests, it missed measured formation enthalpies by 0.07 eV per atom and volumes by 1% on average. Its competing phases and elements may have used one too. Put on one zero, their energies agreed within 0.13 meV per atom in nine of ten, but about one magnetic run in fifty ended in another state."}, "notes": ["A learned potential took the relaxation's first steps, and DFT finished it. No distortion of lower symmetry was looked for, except any that an order of spins or orbitals brings, so the crystal may be unstable against one.", "The values with spin–orbit coupling rest on a further run, with no atom moved and the spins started along c. All the others leave it out. In our tests on six compounds, our DFT code and VASP differed by 0.01 eV per atom on average in the coupling's effect on the formation energy.", "The hull is built from a list of measured and predicted phases of these elements, in the same method. Most of those were relaxed by a learned potential and then loosely by DFT, which in a few left the potential's cell as it was.", "In our tests the cohesive energies of 22 transition metals missed by 0.4 eV per atom on average, and a compound carries its elements' errors in proportion.", "The formation energy is relative to bcc Ba, α-Ga, fcc Ir and O₂ molecules.", "Our list of phases has no other structure of this formula, so none was compared.", "Its gap is called direct or indirect in the zone of the magnetic cell, which is 4 times as large as the crystal's primitive cell and folds its bands.", "The magnetic orders were compared without spin–orbit coupling, which is strong on Ir, and can change which is lowest.", "r²SCAN can choose the wrong magnetic order, or give one to a crystal that really has none."], "caution": "Some of these results are doubtful; see the notes after them.", "values": {"formation_energy_eV_per_atom": -1.601, "energy_above_hull_meV_per_atom": 83, "cohesive_energy_eV_per_atom": 4.83, "band_gap_eV": 0.42, "gap_is_direct": false, "least_direct_gap_eV": 0.43, "density_g_per_cm3": 6.17, "volume_Å3_per_atom": 14.81, "magnetic_order": "antiferromagnetic", "kind_of_order_is_decided_in_this_method": false, "net_moment_μB_per_formula_unit": 0.0, "formation_energy_with_spin_orbit_eV_per_atom": -1.612, "band_gap_with_spin_orbit_eV": 0.33, "dimensions_of_bonding": 3, "is_polar": false, "nearest_neighbours_Å": {"Ir–O": 1.9, "Ga–O": 1.98, "Ba–O": 2.69}, "neighbours": {"Ba": "6 O at 2.69 Å [BaO₆ octahedron, angles 82 to 99°; 6 more O at 3.61 Å]", "Ga": "6 O at 1.98 Å [GaO₆ octahedron, angles 76 to 101°]", "Ir": "6 O at 1.90 Å [IrO₆ octahedron, angles 80 to 101°]", "O": "1 Ir at 1.90 Å, 1 Ga at 1.98 Å (Ir–O–Ga 102°) and 1 Ba at 2.69 Å"}, "shortest_distances_of_other_pairs_Å": {"Ga–Ir": 3.0}, "lowest_mixture_of_other_formulas": [{"formula": "Ba4Ir6O19", "space_group": "I23", "share_of_atoms": 0.483, "formation_energy_eV_per_atom": -1.574, "structure_is_by_analogy": true}, {"formula": "BaGa4O7", "space_group": "P6_3/m", "share_of_atoms": 0.333, "formation_energy_eV_per_atom": -2.316, "structure_is_by_analogy": true}, {"formula": "O2", "space_group": "C2/m", "share_of_atoms": 0.106, "formation_energy_eV_per_atom": -0.028, "structure_is_from": "the Materials Project"}, {"formula": "Ba3Ir2O9", "space_group": "R-3c", "share_of_atoms": 0.078, "formation_energy_eV_per_atom": -1.912, "structure_is_from": "Alexandria"}], "energy_above_that_mixture_meV_per_atom": 83}, "structure": {"cell": {"a": 5.2, "c": 5.69}, "sites": [["Ba", "1a", 0, 0, 0], ["Ga", "1d", "1/3", "2/3", 0.5], ["Ir", "1f", "2/3", "1/3", 0.5], ["O", "6l", 0.3986, 0.0117, 0.6914]], "relaxed_in": "r²SCAN", "before_relaxation": {"source": "a calculated one from the Alexandria database", "space_group": "P312", "cell": {"a": 5.269, "c": 5.764}, "sites": [["Ba", "1a", 0, 0, 0], ["Ga", "1d", "1/3", "2/3", 0.5], ["Ir", "1f", "2/3", "1/3", 0.5], ["O", "6l", 0.3959, 0.0115, 0.6907]]}}, "notes_on_the_results": {"notes": ["Through its 6 O, Ba shares corners with 6 Ga and 6 Ir. Through its 6 O, Ga shares edges with 3 Ir, and corners with 6 Ba. Through its 6 O, Ir shares edges with 3 Ga, and corners with 6 Ba.", "The magnetic order is undecided, since the states that were compared may fill their orbitals differently.", "In its magnetic order, a distortion strains the crystal by up to 2.9% and shifts atoms by up to 0.10 Å, which is averaged out in the structure that is given. Before that averaging, Ir has 6 O at 1.86 to 1.95 Å.", "Spin–orbit coupling changes the gap by at most a third, and on average narrows the direct gaps by under a third of the least one, so the bands are taken not to be inverted by it.", "Without a U, the gap in r²SCAN of a compound with moments on an open d shell can be several times too narrow.", "The two runs' gaps are 0.33 eV with the coupling and 0.43 eV without it. The gap with the coupling is given as it stands, so its difference from the ground state's own gap includes the change of PAW data. The spins' common axis was held where it started, and another may be lower in energy.", "With spin–orbit coupling, Ir's spin density can point many ways within each atom, and r²SCAN has no unique form for that. The run with it takes the locally collinear form, which follows the spin's direction at each point. The gap and Ir's spin can depend strongly on that choice, and on the code. The projected form, which is our DFT code's default and takes only the spin along one axis, tends to give narrower gaps, and the multicollinear form wider ones. None is known to be the most accurate. We haven't tested this form's energies or densities of states against another code."]}, "run_times": {"relaxation_and_ground_state": ["The learned potential PET-MAD, first guess at the structure, which DFT may not use (9 atoms): 10 s on 4 vCPUs (Intel Xeon).", "Our DFT code, r²SCAN single point, 9 runs (9 atoms): from 11 s (81 k-points, spin-polarised) to 29 s (384 k-points, spin-polarised, light settings) on 4 vCPUs (AMD EPYC), summing to 2.6 min.", "Our DFT code, r²SCAN single point, 9 runs (spin-polarised): from 9 s (18 atoms, 147 k-points, light settings) to 56 s (36 atoms, 96 k-points, light settings) on 16 vCPUs (AMD EPYC), summing to 4.3 min.", "Our DFT code, r²SCAN relaxation, 8 runs (spin-polarised): from 15 s (9 atoms, 7×7×7 k-mesh, 6 steps) to 4.2 min (36 atoms, 75 k-points, 12 steps) on 16 vCPUs (AMD EPYC), summing to 13 min.", "Our DFT code, r²SCAN single point with band energies, 3 runs (36 atoms, 75 k-points, spin-polarised): from 57 s (bands at 15 k-points) to 3.0 min (bands at 108 k-points) on 16 vCPUs (AMD EPYC), summing to 5.8 min.", "Our DFT code, r²SCAN single point with band energies (36 atoms, 30 k-points, bands at 15 k-points, spin-polarised): 54 s on 16 vCPUs (Intel Xeon).", "Our DFT code, r²SCAN+SOC single point with band energies (36 atoms, 30 k-points, bands at 15 k-points, with a search for the band edges over many further k-points): 7.6 min on 16 vCPUs (Intel Xeon).", "Together these used 8.7 vCPU-hours."]}}